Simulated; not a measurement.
{"formula": "La3Si", "space_group": "Pnma", "property": "magnetic moments under pressure", "method": {"name": "r²SCAN, from cells of slightly less and more volume with the shape and atoms relaxed, at 0 K", "program": "dft", "known_error": "In our tests of r²SCAN on three strongly magnetic metals, the net moment's fall with pressure was within 12% of the measured one in two of them, but three times too small in YFe₂, and in 29 crystals whose d ln m/d ln V was 1 or more, another meta-GGA found no magnetic order in half, and typically differed by a factor of two in the rest."}, "caution": "The crystal's structure or ground state is in some doubt; see the notes after the results.", "values": {"log_moment_slope_with_log_volume": 3.32, "hydrostatic_bulk_modulus_GPa": 32.4}, "structure": {"cell": {"a": 8.087, "b": 9.835, "c": 6.546}, "sites": [["La", "4c", 0.0309, 0.25, 0.1299], ["La", "8d", 0.1812, 0.0519, 0.6257], ["Si", "4c", 0.3793, 0.25, 0.9167]], "relaxed_in": "r²SCAN", "starting_structure": "a calculated one from the Alexandria database"}, "ground_state": {"method": "r²SCAN", "program": "dft", "energy_above_hull_meV_per_atom": 0, "magnetic_order": "antiferromagnetic"}, "notes_on_the_results": {"notes": ["With 2% less and more volume (steps of 0.02 in ln V), and the shape and atoms relaxed, in the same magnetic order, the pressure changes by +0.66 and −0.64 GPa, which is a bulk modulus of 32.4 GPa. Each 1% of volume changes a by 0.24%, b by 0.24% and c by 0.52%.", "The integral of the spin density's size, which is 0.43 μB per atom, changes by −7.26% when squeezed and by +6.01% when stretched, so d ln m/d ln V is 3.32.", "The remaining notes are on the crystal's structure and ground state.", "DFT often gives a metal weak moments that the real one lacks, so this one's may not be real.", "In its magnetic order, a distortion shifts atoms by up to 0.05 Å, which is averaged out in the structure that is given."]}, "run_times": {"this_property": ["r²SCAN relaxation in a fixed cell, 7 runs (32 atoms, 105 k-points, spin-polarised): from 5.5 min to 15 min (both of those: 5 steps) on 16 vCPUs, summing to 67 min."]}}